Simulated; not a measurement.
{"title": "HCl turning NH₂ into NH₃, on AlN(10-10), with one F on each top Al and one H on each top N (after 1 HCl)", "sort": "an anion's removal by an acid", "process": "chemical etching, by neutral molecules or atoms in a vacuum, with no ions, light or solvent", "equation": "*Al + *NH₂ + HCl(g) → *Al–Cl + NH₃(g)", "notation": "A star marks an atom that is bound to the rest of the solid, a dot a dangling bond, and (g) one molecule or atom in the gas. A cation is written with every halogen that touches it, shared ones included, and without its other anions, so that isn't its valence.", "surface": "AlN(10-10), with one F on each top Al and one H on each top N. The surface had already been through *Al + *NH + HCl(g) → *Al–Cl + *NH–H. Each earlier step gave the lowest such product that a search found, whatever its barrier.", "molecules": ["HCl, hydrogen chloride"], "series": [{"series": "A molecule parts over two of the surface's atoms (the etchant: HCl; the proton's relay: none; the earlier steps: 1 × HCl on one anion; the atoms to which its halves are drawn: a cation and NH₂)", "what_changes": "the surface and its site", "here": "AlN(10-10), with one F on each top Al and one H on each top N; Al and NH₂"}], "method": {"slab": "The slab was cut from the bulk crystal, with 4 bilayers and the same ending on its back. That and the lowest 2 bilayers are held. The best arrangements from annealing with the learned potential PET-MAD-S were at most 0.01 eV lower in DFT. For this record DFT relaxed all but the 60 held atoms of the slab's 122 (Al₄₈N₄₈H₁₃ClF₁₂), in a periodic cell of 10.56 by 9.95 Å at 118° (0.93 nm²) that is 27.5 Å high. The cell's sides and the held atoms' places were set beforehand, with our DFT code, another plane-wave PAW code.", "dft": "Plane-wave PAW DFT in VASP 6.6.1, with a cutoff of 500 eV, the Γ point alone, Gaussian smearing of 0.01 eV and a dipole correction. Each gas is one molecule in a box, at the same cutoff. The PAW datasets are VASP's Al, Cl_h, F_GW_new, H_GW and N_GW_new, whose projectors are applied in real space on slabs. Structures were converged on r²SCAN+rVV10's own forces, to 0.03 eV/Å unless a doubt says otherwise, by our optimiser, in which a learned potential only chooses the next point. A few later relaxations took BFGS steps instead. Each energy is then a single point from a fresh start, with its total moment held at a whole number. Where a closed shell on a slab had orbitals that polarise easily, or a narrow gap, a start with opposed moments was tried too, and a triplet if that won, if the gap was narrow or, in r²SCAN+rVV10, if one atom had filled and empty levels close together. A molecule with a small gap was tried at other total moments. Other methods began from r²SCAN+rVV10's moments, and on a slab kept an open shell's total. The lowest state is given, and that search can miss a lower one. The values in HSE06-D3(BJ), rev-vdW-DF2 and RPBE are such single points on r²SCAN+rVV10's structures, and not those methods' own minima or saddles. RPBE has no dispersion term, so can put a state that dispersion binds, as it does a large adsorbed molecule, far too high. Short launches in RPBE start each run, seed its spins, and print the charges of r²SCAN+rVV10's orbitals, which they then hold still. Their energies and forces, of which VASP can warn, aren't used. HSE06's exact exchange is on VASP's coarser grid (PRECFOCK = Fast), which by an estimate puts about 1% of such cases off by 0.02 to 0.05 eV, or over 10% of a small value.", "search": "Paths were searched with the potential PET-MAD (PET-MAD-S 1.6, learned from r²SCAN without spin), with D3(BJ) added. From 2 choices of reacting atoms it relaxed 97 poses with the bonds half made, tried to climb from 3 of them to saddles, and drove the bonds from 10 other starts, and found 5 paths, repeats included. 2 of the lowest paths were then tried in DFT. The record gives one that runs downhill from the gas if there is one, and otherwise the lowest, preferring those without side reactions. Each saddle has a negative curvature in DFT, and was followed down on both sides. A lower path, or another reaction altogether, may exist. Any barrier between the gas and the path's start wasn't searched for in DFT. Beside those counts, a second search from 23 new starts, with another learned potential, offered DFT one further path. The lowest product was also sought by a second search, from new starts. DFT also relaxed another form of the surface before the step, which was built from another halogen's case.", "zero_point_terms": "They are harmonic, from the vibrations of 15 atoms at and around the reacting bonds, with all the others held. DFT's are from central differences of 0.03 Å, which soften the turning of an X–H, so that a free H₂'s or HF's reads up to about 200i cm⁻¹. "}, "known_errors": ["This sort of step hasn't been checked against measurements. Where 17 saddles from the same search were set against experiments, mostly for small molecules on silicon and metals, r²SCAN+rVV10's energy from the gas was off by 0.38 eV on average (70% of their mean size), and too low in 16. These checks, and any counts of repeated searches, are from calculations in our DFT code, another code. The quickest 26 of 28 steps that were searched afresh in both codes had the same sort of outcome, though in one a search found only a part of the path. Their r²SCAN+rVV10 barriers and other energies differed by a mean 0.018 eV (under 2%), and by at most 0.05 eV but for two reaction energies (0.13 and 0.28 eV), whose searches probably found different products. The other 2 weren't compared.", "In a random 44 steps with a whole barrier, a harder search from another seed moved that by a mean 0.04 eV (3%), and lowered no highest saddle by over 0.05 eV, but in two it found only a barrier 0.3 or 0.5 eV (5 or 48%) higher. Of eight with a partial or stray path, it lowered one by 1.05 eV (75% of those barriers' mean). Of 11 with no barrier, it gave a saddle in one. ", "Energies are electronic ones, extrapolated to no smearing, with no zero-point, thermal or entropy terms and no spin–orbit coupling. They hold for this slab and coverage, and the slab's size wasn't varied for this case.", "A surface that earlier steps prepared may not be in its lowest form. "], "doubts": ["Some of these results are doubtful; see the notes after them."], "reacting_bonds": {"mechanism_searched": "The molecule's Cl goes to Al. Its H goes to NH₂, which leaves as NH₃.", "site_and_mechanism": "over two bonded atoms", "bonds_to_form": ["Al76–Cl123", "N91–H124"], "bonds_to_break": ["Cl123–H124"], "bonds_free_to_break_or_stay": ["N91–Al74", "N91–Al76"]}, "outcome": "Two saddles were found on the path. Once what leaves is taken away, F101 moves by 1.1 Å and bonds to Al86. No path with both motions was calculated, and one may rise higher. The last earlier step costs about 1 eV or more in r²SCAN+rVV10, and the values here include the relief of any strain that it left.", "values": [{"quantity": "barrier, for a later part of the step", "definition": "The energy of saddle 1 less that of the adsorbed complex. It's the path's largest rise from a minimum to a later saddle. The path itself starts 0.48 eV above the latter, and no barrier between those two was calculated.", "eV": {"r²SCAN+rVV10": 2.33, "HSE06-D3(BJ)": 2.54, "rev-vdW-DF2": 2.31, "RPBE": 2.59}, "agreement": "The slab's 3 methods with dispersion span 0.23 eV, or 10% of r²SCAN+rVV10's value.", "zero_point_term_to_add_eV": {"r²SCAN+rVV10": -0.04}}, {"quantity": "saddle's energy from the gas, for a later part of the step", "definition": "The energy of saddle 1 less that of the reactants apart. It's negative where the saddle lies below the gas's level.", "eV": {"r²SCAN+rVV10": 1.94, "HSE06-D3(BJ)": 2.15, "rev-vdW-DF2": 1.96, "RPBE": 2.66}, "agreement": "The slab's 3 methods with dispersion agree on the sign, and span 0.21 eV, or 11% of r²SCAN+rVV10's value. RPBE, without dispersion, has the same sign as r²SCAN+rVV10.", "zero_point_term_to_add_eV": {"r²SCAN+rVV10": 0.0}}, {"quantity": "reverse barrier, for a part of the step", "definition": "The energy of saddle 1 less that of intermediate 2. It's the largest such rise on the way back from the path's end.", "eV": {"r²SCAN+rVV10": 3.34, "HSE06-D3(BJ)": 3.4, "rev-vdW-DF2": 3.19, "RPBE": 3.12}, "agreement": "The slab's 3 methods with dispersion span 0.21 eV, or 6% of r²SCAN+rVV10's value.", "zero_point_term_to_add_eV": {"r²SCAN+rVV10": -0.19}}, {"quantity": "largest rise", "definition": "Each method's own largest rise from one state to a later one, between the reactants and the products, among the states that it calculated. In r²SCAN+rVV10 it's from the adsorbed complex to saddle 1.", "eV": {"r²SCAN+rVV10": 2.33, "HSE06-D3(BJ)": 2.54, "rev-vdW-DF2": 2.31, "RPBE": 2.66}, "agreement": "The slab's 3 methods with dispersion span 0.23 eV, or 10% of r²SCAN+rVV10's value.", "zero_point_term_to_add_eV": {"r²SCAN+rVV10": -0.04}}, {"quantity": "adsorption energy", "definition": "The energy of the adsorbed complex less that of the reactants apart. It's negative where the gas binds, before it reacts. Only places near the reacting sites were searched.", "eV": {"r²SCAN+rVV10": -0.4, "HSE06-D3(BJ)": -0.39, "rev-vdW-DF2": -0.35, "RPBE": 0.07}, "agreement": "The slab's 3 methods with dispersion agree on the sign, and span 0.05 eV, or 13% of r²SCAN+rVV10's value. RPBE, without dispersion, has the opposite sign to r²SCAN+rVV10.", "zero_point_term_to_add_eV": {"r²SCAN+rVV10": 0.04}}, {"quantity": "reaction energy"}, {"quantity": "reaction energy to the lowest product found"}, {"quantity": "reaction energy before anything leaves"}, {"quantity": "desorption energy of what leaves", "definition": "The energy of the products apart less that of the path's end. It includes the surface's relaxation afterwards, and no barrier to it was searched for. In r²SCAN+rVV10 its surface after the step lies 0.74 eV above the lowest product found, so a better way to the gas may need up to that much less.", "eV": {"r²SCAN+rVV10": -0.08, "HSE06-D3(BJ)": -0.2, "rev-vdW-DF2": -0.19, "RPBE": -0.75}, "agreement": "The slab's 3 methods with dispersion agree on the sign, and span 0.12 eV. RPBE, without dispersion, has the same sign as r²SCAN+rVV10.", "zero_point_term_to_add_eV": {"r²SCAN+rVV10": -0.16}}, {"quantity": "reaction energy, from a lower form of the surface"}], "notes": ["Where two minima follow each other on the path, the saddle between them wasn't located. They can differ in conformation or in bonding."], "states": {"about": "All of these are r²SCAN+rVV10's, unless a key names another method. An atom's number is its place in the cell, and a bonded neighbour is any atom within about 1.3 times the sum of the covalent radii, which at a saddle can be a mere contact. Energies count from the surface before the step, with any arriving gas far away. An imaginary wavenumber is from DFT's curvature along a direction that the optimiser's model gave, so its size is roughly a lower limit. Stiff vibrations are the harmonic ones above 1300 cm⁻¹, of the atoms around the reacting bonds alone. A slab's gap and edges are those of the whole thin slab at its k-points, surface states and underside included, so they aren't the material's own. Where a molecule has no bound empty level, its LUMO is a state of its box. The dipole is the whole cell's, and is positive where its positive end is on top. Bader's charges are from VASP's smooth valence density, in basins that critic2 found, and in tests lay up to 0.23 e from those of our DFT code (about 6% of Si's, and 10% of H's). ", "in_order": [{"state": "the surface before the step", "is": "a minimum", "lengths_Å": {"N91–Al74": 1.88, "N91–Al76": 1.89}, "stiff_vibrations_per_cm": [1647, 3092, 3154, 3346, 3354], "bonded_neighbours_Å": {"Al74": "N96 1.86, N80 1.87, N67 1.87, N91 1.88", "Al76": "N82 1.86, N69 1.87, N93 1.87, N91 1.89", "N91": "H122 1.03, H103 1.04, Al74 1.88, Al76 1.89"}, "bader_charges_e": {"Al74": 2.42, "Al76": 2.41, "N91": -1.83}, "gap_eV": {"r²SCAN+rVV10": 5.26, "HSE06-D3(BJ)": 6.03}, "band_edges_from_the_vacuum_eV": {"r²SCAN+rVV10": {"highest_filled": -8.75, "lowest_empty": -3.49}, "HSE06-D3(BJ)": {"highest_filled": -9.38, "lowest_empty": -3.35}}, "dipole_e_Å": -0.1}, {"state": "the arriving gas", "is": "a molecule of HCl", "lengths_Å": {"Cl123–H124": 1.28}, "stiff_vibrations_per_cm": [2979], "bonded_neighbours_Å": {"Cl123": "H124 1.28", "H124": "Cl123 1.28"}, "bader_charges_e": {"Cl123": -0.3, "H124": 0.3}, "homo_lumo_gap_eV": {"r²SCAN+rVV10": 7.79, "HSE06-D3(BJ)": 8.3}}, {"state": "the adsorbed complex", "is": "a minimum off the path, the lowest that was found with the gas whole, which may lie at another site", "energy_eV": -0.4, "lengths_Å": {"Cl123–H124": 1.29, "H124–F101": 1.84, "Cl123–H108": 2.49}, "stiff_vibrations_per_cm": [1641, 2791, 3102, 3165, 3310, 3344], "bonded_neighbours_Å": {"F101": "Al89 1.67", "H108": "N96 1.03", "Cl123": "H124 1.29", "H124": "Cl123 1.29"}, "bader_charges_e": {"F101": -0.85, "H108": 0.48, "Cl123": -0.36, "H124": 0.38, "sum over the atoms from the gas": 0.02}, "gap_eV": {"r²SCAN+rVV10": 5.17, "HSE06-D3(BJ)": 6.0}, "dipole_e_Å": -0.09}, {"state": "the path's start", "is": "a minimum", "energy_eV": 0.09, "lengths_Å": {"Al76–Cl123": 3.79, "N91–H124": 3.34, "Cl123–H124": 1.41, "N91–Al74": 1.89, "N91–Al76": 1.9}, "other_bonds_since_the_reactants": "Al85–F102, Al88–Cl123 and Al90–F100 formed, and N81–Al85 parted"}, {"state": "saddle 1", "is": "a saddle", "energy_eV": 1.94, "lengths_Å": {"Al76–Cl123": 3.24, "N91–H124": 1.33, "Cl123–H124": 1.66, "N91–Al74": 2.24, "N91–Al76": 2.02}, "angles_deg": {"H124–Cl123–Al76": 38, "N91–Al76–Cl123": 64, "Cl123–H124–N91": 175, "Al74–N91–H124": 147, "Al76–N91–H124": 79}, "imaginary_wavenumber_per_cm": 925, "stiff_vibrations_per_cm": [1387, 1465, 1533, 3130, 3193, 3325, 3388], "bonded_neighbours_Å": {"Al74": "N80 1.84, N67 1.84, N96 1.84, N91 2.24", "Al76": "N69 1.85, N93 1.86, N82 1.86, N91 2.02", "N91": "H122 1.03, H103 1.04, H124 1.33, Al76 2.02, Al74 2.24", "Cl123": "H124 1.66, Al88 2.41", "H124": "N91 1.33, Cl123 1.66"}, "bader_charges_e": {"Al74": 2.39, "Al76": 2.41, "N91": -1.69, "Cl123": -0.62, "H124": 0.43}, "gap_eV": {"r²SCAN+rVV10": 4.15, "HSE06-D3(BJ)": 4.94}, "dipole_e_Å": 0.32, "other_bonds_since_the_reactants": "Al85–F102, Al88–Cl123 and Al90–F100 formed, and N81–Al85 parted"}, {"state": "intermediate 1", "is": "a minimum", "energy_eV": 1.68, "lengths_Å": {"Al76–Cl123": 3.49, "N91–H124": 1.05, "Cl123–H124": 2.26, "N91–Al74": 2.83, "N91–Al76": 2.02}, "other_bonds_since_the_reactants": "Al85–F102, Al88–Cl123 and Al90–F100 formed, and N81–Al85, Al88–F100 and Al90–F102 parted"}, {"state": "intermediate 2", "is": "a minimum", "energy_eV": -1.4, "lengths_Å": {"Al76–Cl123": 3.88, "N91–H124": 1.02, "Cl123–H124": 2.23, "N91–Al74": 3.7, "N91–Al76": 2.23}, "stiff_vibrations_per_cm": [1374, 1623, 1651, 3313, 3361, 3374, 3436, 3487], "bonded_neighbours_Å": {"Al74": "N80 1.83, N96 1.85, N67 1.85, F102 1.84", "Al76": "N93 1.85, N82 1.87, N69 1.99, N91 2.23, F102 1.92", "N91": "H103 1.02, H124 1.02, H122 1.02, Al76 2.23", "Cl123": "Al88 2.14", "H124": "N91 1.02"}, "bader_charges_e": {"Al74": 2.42, "Al76": 2.44, "N91": -1.42, "Cl123": -0.79, "H124": 0.49}, "gap_eV": {"r²SCAN+rVV10": 5.19, "HSE06-D3(BJ)": 5.98}, "dipole_e_Å": 0.18, "other_bonds_since_the_reactants": "Al74–F102, Al76–F102, Al85–F102, Al87–Cl121, Al88–Cl123, Al89–F99 and Al90–F100 formed, and Al85–Cl121, Al88–F100 and Al90–F102 parted"}, {"state": "saddle 2", "is": "a saddle", "energy_eV": -0.41, "lengths_Å": {"Al76–Cl123": 2.96, "N91–H124": 1.02, "Cl123–H124": 3.04, "N91–Al74": 4.25, "N91–Al76": 2.01}, "angles_deg": {"H124–Cl123–Al76": 51, "N91–Al76–Cl123": 73, "Cl123–H124–N91": 81, "Al74–N91–H124": 153, "Al76–N91–H124": 113}, "stiff_vibrations_per_cm": [1377, 1612, 1644, 3335, 3340, 3344, 3461, 3522], "bonded_neighbours_Å": {"Al74": "N80 1.83, N67 1.84, N96 1.86, F102 1.91", "Al76": "N93 1.85, N82 1.88, N91 2.01, F102 1.90, F98 2.41", "N91": "H103 1.02, H124 1.02, H122 1.03, Al76 2.01", "Cl123": "Al88 2.16", "H124": "N91 1.02"}, "bader_charges_e": {"Al74": 2.42, "Al76": 2.45, "N91": -1.46, "Cl123": -0.81, "H124": 0.47}, "gap_eV": {"r²SCAN+rVV10": 4.23, "HSE06-D3(BJ)": 5.0}, "dipole_e_Å": 0.78, "other_bonds_since_the_reactants": "Al74–F102, Al76–F98, Al76–F102, Al85–F102, Al87–Cl121, Al88–Cl123, Al89–F99 and Al90–F100 formed, and N69–Al76, Al85–Cl121, Al88–F100 and Al90–F102 parted"}, {"state": "the path's end", "is": "a minimum", "energy_eV": -0.53, "lengths_Å": {"Al76–Cl123": 2.61, "N91–H124": 1.02, "Cl123–H124": 3.22, "N91–Al74": 4.42, "N91–Al76": 2.03}, "stiff_vibrations_per_cm": [1377, 1619, 1649, 3327, 3343, 3374, 3445, 3523], "bonded_neighbours_Å": {"Al74": "N80 1.83, N67 1.84, N96 1.86, F102 1.92", "Al76": "N93 1.89, N82 1.96, N91 2.03, F98 1.92, F102 2.03, Cl123 2.61", "N91": "H103 1.02, H124 1.02, H122 1.03, Al76 2.03", "Cl123": "Al88 2.20, Al76 2.61", "H124": "N91 1.02"}, "bader_charges_e": {"Al74": 2.42, "Al76": 2.47, "N91": -1.43, "Cl123": -0.82, "H124": 0.48}, "gap_eV": {"r²SCAN+rVV10": 4.0, "HSE06-D3(BJ)": 4.76}, "dipole_e_Å": 0.96, "other_bonds_since_the_reactants": "Al74–F102, Al76–F98, Al76–F102, Al85–F102, Al87–Cl121, Al88–Cl123, Al89–F99 and Al90–F100 formed, and N69–Al76, Al85–Cl121, Al88–F100 and Al90–F102 parted"}, {"state": "the surface after the step", "is": "a minimum", "lengths_Å": {"Al76–Cl123": 3.85}, "stiff_vibrations_per_cm": [3299, 3390], "bonded_neighbours_Å": {"Al74": "N80 1.81, N67 1.84, N96 1.85, F102 1.90", "Al76": "N82 1.84, N93 1.86, N69 1.88, F102 1.90", "Cl123": "Al88 2.12"}, "bader_charges_e": {"Al74": 2.42, "Al76": 2.42, "Cl123": -0.79}, "gap_eV": {"r²SCAN+rVV10": 5.03, "HSE06-D3(BJ)": 5.86}, "band_edges_from_the_vacuum_eV": {"r²SCAN+rVV10": {"highest_filled": -8.42, "lowest_empty": -3.39}, "HSE06-D3(BJ)": {"highest_filled": -9.09, "lowest_empty": -3.24}}, "dipole_e_Å": 0.0, "other_bonds_since_the_reactants": "Al74–F102, Al76–F102, Al85–F102, Al86–F101, Al87–Cl121, Al88–Cl123, Al89–F99 and Al90–F100 formed, and Al85–Cl121, Al87–F99, Al88–F100 and Al90–F102 parted"}, {"state": "the leaving gas", "is": "a molecule of NH₃", "lengths_Å": {"N91–H124": 1.01}, "stiff_vibrations_per_cm": [1662, 1662, 3443, 3565, 3565], "bonded_neighbours_Å": {"N91": "H124 1.01, H103 1.01, H122 1.01", "H124": "N91 1.01"}, "bader_charges_e": {"N91": -1.2, "H124": 0.39}, "homo_lumo_gap_eV": {"r²SCAN+rVV10": 6.21, "HSE06-D3(BJ)": 6.76}}]}, "structures": {"about": "Positions in Å of the reacting groups and the atoms that hold them, with the vacuum along +z. The minima and saddles are r²SCAN+rVV10's. The slab is periodic in its plane, so two bonded atoms may be printed a cell apart.", "the path's start": "N67 0.29 -0.54 13.84; N69 3.02 0.96 13.83; Al74 -0.06 0.02 15.57; Al76 2.78 1.54 15.59; N80 -0.90 1.68 15.57; N82 1.89 3.18 15.67; Al88 3.01 4.46 16.62; N91 1.62 0.28 16.40; N93 4.41 1.66 16.49; N96 -1.18 -1.21 16.40; F98 0.30 2.34 18.03; F102 0.37 -2.33 18.21; H103 1.60 0.39 17.41; H122 2.26 -0.52 16.22; Cl123 2.59 3.43 18.87; H124 1.37 2.78 18.59", "saddle 1": "N67 0.31 -0.53 13.89; N69 2.99 0.95 13.86; Al74 -0.07 0.04 15.59; Al76 2.77 1.55 15.60; N80 -0.89 1.69 15.56; N82 1.85 3.17 15.63; Al88 2.99 4.40 16.65; N91 1.58 0.66 16.97; N93 4.43 1.63 16.42; N96 -1.15 -1.21 16.43; F98 0.01 2.52 18.03; F102 0.39 -2.35 18.22; H103 0.77 0.89 17.58; H122 2.08 -0.12 17.42; Cl123 2.72 2.92 18.54; H124 2.12 1.63 17.69", "saddle 2": "N67 0.26 -0.51 13.82; N69 3.00 0.96 13.78; Al74 -0.14 0.08 15.52; Al76 2.57 1.75 16.79; N80 -0.94 1.73 15.60; N82 1.82 3.15 15.77; Al88 2.95 4.48 16.49; N91 2.56 1.03 18.66; N93 4.41 1.71 16.62; N96 -1.04 -1.26 16.45; F98 0.57 2.40 17.97; F102 1.60 0.20 16.30; H103 1.94 1.61 19.22; H122 2.23 0.06 18.73; Cl123 3.20 4.01 18.59; H124 3.48 1.02 19.10", "the path's end": "N67 0.27 -0.51 13.83; N69 3.01 0.95 13.76; Al74 -0.12 0.09 15.52; Al76 2.52 1.86 17.05; N80 -0.94 1.72 15.59; N82 1.83 3.15 15.76; Al88 2.93 4.49 16.43; N91 2.68 0.91 18.84; N93 4.37 1.71 16.68; N96 -1.04 -1.23 16.46; F98 0.79 2.17 17.83; F102 1.62 0.19 16.34; H103 2.14 1.44 19.53; H122 2.31 -0.05 18.84; Cl123 3.11 3.92 18.55; H124 3.63 0.81 19.20"}, "notes_on_the_results": {"doubts": ["The path's start lies 0.48 eV above the adsorbed complex. No path up to it was converged, so a higher saddle may lie there.", "What leaves is still bonded at the path's end (Al76–N91), yet its leaving costs little or nothing. The surface's rearrangement afterwards probably hides that cost, so the desorption energy and the largest rise may be far too low.", "By the path's start Al85, F100 and F102 have already moved by over 1 Å, with Al85–F102 and Al90–F100 formed, and N81–Al85 parted. No saddle was located for that, and one may lie higher."]}, "run_times": ["search for the lowest product with the learned potential PET-MAD and D3(BJ), 2 runs (122 to 124 atoms): 331 to 551 s each on 16 vCPUs (AMD EPYC, Intel Xeon).", "r²SCAN+rVV10 relaxation in VASP, with the learned potential PET-MAD choosing the steps, 14 runs (120 to 124 atoms): 169 to 593 s each on 32 vCPUs (AMD EPYC, Intel Xeon).", "r²SCAN+rVV10 single point in VASP, after a rough start in RPBE, 22 runs (120 to 124 atoms): 172 to 379 s each on 32 vCPUs (AMD EPYC, Intel Xeon).", "r²SCAN+rVV10 relaxation of a molecule in VASP, with the learned potential PET-MAD choosing the steps, 3 runs (2 to 4 atoms): 57 to 88 s each on 8 vCPUs (AMD EPYC).", "r²SCAN+rVV10 single point of a molecule in VASP, after a rough start in RPBE, 3 runs (2 to 4 atoms): 91 to 114 s each on 8 vCPUs (AMD EPYC, Intel Xeon).", "relaxations with the learned potential PET-MAD and D3(BJ), 2 runs (120 to 122 atoms): 306 to 372 s each on 8 vCPUs (AMD EPYC).", "search for the step's paths with the learned potential PET-MAD and D3(BJ) (124 atoms): 2,670 s on 16 vCPUs (AMD EPYC).", "starts for a second search with the learned potential PET-MAD and D3(BJ) (124 atoms): 286 s on 8 vCPUs (AMD EPYC).", "searches for saddles and their ends with a learned potential, and not DFT (124 atoms): 166 s on one shared H100.", "single points on a second search's paths with the learned potential PET-MAD and D3(BJ) (124 atoms): 111 s on 4 vCPUs (Intel Xeon).", "r²SCAN+rVV10 search for saddles and their ends in VASP, with the learned potential PET-MAD choosing the steps (124 atoms): 4,601 s on 32 vCPUs (AMD EPYC).", "first guesses at the step's saddles with the learned potential PET-MAD and D3(BJ) (124 atoms): 262 s on 16 vCPUs (AMD EPYC).", "relaxations with a learned potential, and not DFT (120 atoms): 32 s on one shared H100.", "checks of the proposed structures with the learned potential PET-MAD and D3(BJ) (124 atoms): 73 s on 8 vCPUs (AMD EPYC).", "r²SCAN+rVV10 relaxation in VASP, by BFGS steps, 2 runs (120 to 122 atoms): 578 to 804 s each on 32 vCPUs (AMD EPYC, Intel Xeon).", "rev-vdW-DF2 single point in VASP, after a rough start in RPBE, 9 runs (120 to 124 atoms): 114 to 395 s each on 16 vCPUs (AMD EPYC, Intel Xeon).", "RPBE single point in VASP, after a rough start in RPBE, 9 runs (120 to 124 atoms): 96 to 162 s each on 16 vCPUs (AMD EPYC, Intel Xeon).", "HSE06-D3(BJ) single point in VASP, after a rough start in RPBE, 9 runs (120 to 124 atoms): 267 to 555 s each on 32 vCPUs (AMD EPYC, Intel Xeon).", "rev-vdW-DF2 single point of a molecule in VASP, after a rough start in RPBE, 2 runs (2 to 4 atoms): 33 to 48 s each on 8 vCPUs (AMD EPYC).", "RPBE single point of a molecule in VASP, after a rough start in RPBE, 2 runs (2 to 4 atoms): 18 to 26 s each on 8 vCPUs (AMD EPYC).", "HSE06-D3(BJ) single point of a molecule in VASP, after a rough start in RPBE, 2 runs (2 to 4 atoms): 27 to 37 s each on 8 vCPUs (AMD EPYC).", "r²SCAN+rVV10 force constants by finite differences in VASP, 7 runs (120 to 124 atoms): 3,401 to 6,500 s each on 32 vCPUs (AMD EPYC, Intel Xeon).", "r²SCAN+rVV10 force constants by finite differences in VASP, 2 runs (2 to 4 atoms): 359 to 451 s each on 8 vCPUs (AMD EPYC)."]}